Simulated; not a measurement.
{"formula": "Ba2MgAlSi2", "space_group": "Ibam", "property": "magnetic ordering temperature, exchange couplings and magnons", "method": {"name": "r²SCAN linear response, with a classical Monte Carlo", "program": "The DFT code and UppASD 6.0.2"}, "notes": ["The spins are turned slightly, with all the electrons free to relax, and the energy is mapped on E = −Σ J e·e over pairs of unit vectors, so a positive J favours parallel spins.", "The response is on a k-mesh of 256 points, with 132 empty bands and a smearing of 0.1 eV.", "The Curie–Weiss temperature is much rougher than an ordering temperature, and can have the wrong sign where couplings compete.", "A coupling's neighbours are the number of such pairs that an atom of its first site has, on average."], "caution": "Some of these results are doubtful; see the notes after them.", "values": {"curie_temperature_K": 92, "mean_field_temperature_K": 136, "curie_weiss_temperature_K": 136, "model_keeps_the_order": true, "magnon_bandwidth_meV": 336, "mean_spins_with_what_they_induce_μB": {"Ba": 0.33}, "chief_couplings": [{"pair": "Ba–Ba", "distance_Å": 4.09, "neighbours": 4, "J_meV": 7.36}, {"pair": "Ba–Ba", "distance_Å": 4.52, "neighbours": 2, "J_meV": 2.53}, {"pair": "Ba–Ba", "distance_Å": 4.52, "neighbours": 2, "J_meV": 1.48}, {"pair": "Ba–Ba", "distance_Å": 6.26, "neighbours": 1, "J_meV": 0.83}, {"pair": "Ba–Ba", "distance_Å": 6.26, "neighbours": 1, "J_meV": -0.49}, {"pair": "Ba–Ba", "distance_Å": 6.26, "neighbours": 2, "J_meV": 0.28}, {"pair": "Ba–Ba", "distance_Å": 6.4, "neighbours": 2, "J_meV": -1.11}, {"pair": "Ba–Ba", "distance_Å": 6.4, "neighbours": 2, "J_meV": -0.5}, {"pair": "Ba–Ba", "distance_Å": 7.59, "neighbours": 8, "J_meV": -1.12}, {"pair": "Ba–Ba", "distance_Å": 8.95, "neighbours": 8, "J_meV": 0.45}, {"pair": "Ba–Ba", "distance_Å": 9.93, "neighbours": 4, "J_meV": 1.38}]}, "structure": {"cell": {"a": 6.399, "b": 15.868, "c": 6.393}, "sites": [["Ba", "8j", 0.2501, 0.1694, 0], ["Mg", "4a", 0, 0, 0.25], ["Al", "4b", 0.5, 0, 0.25], ["Si", "8j", 0.2342, 0.4071, 0]], "relaxed_in": "r²SCAN", "starting_structure": "a calculated one from the Alexandria database"}, "ground_state": {"method": "r²SCAN", "program": "dft", "energy_above_hull_meV_per_atom": 63, "magnetic_order": "ferromagnetic", "kind_of_order_is_decided_in_this_method": false}, "notes_on_the_results": {"notes": ["No d or f shell in it has a moment of over 0.25 μB, so the model takes the atoms with the largest moments for its spins. Such moments needn't act as rigid spins, so its temperatures may be far off.", "In this calculation it is a metal.", "All of one atom's couplings add up to: Ba +35.1 meV. The model fades them out between 7 and 14 Å, and each sum is of the faded ones, though the chief couplings are given whole.", "In the model this order is stable against every small turn, so no spiral, canting or other order lies lower.", "Moments this small change their size as they turn, which the model leaves out, so the temperatures may be wrong by a factor of two or more.", "The magnons are from linear spin-wave theory without anisotropy, and the stiffness D of ħω = Dq² is 822 meV Å², the geometric mean of three principal values that run from 690 to 1000. That is an exchange stiffness A of 1.4 pJ/m. But the long waves depend too much on distant couplings for that to be given as a value. The higher magnons would be broadened by the electrons' spin flips. The model holds these small moments at a fixed size, so its magnons may be far off.", "The remaining notes are on the crystal's structure and ground state.", "The magnetic order is undecided, since the lowest states are too close to rank with confidence. DFT often gives a metal weak moments that the real one lacks, so this one's may not be real."]}, "run_times": {"this_property": ["r²SCAN single point (12 atoms, 72 k-points, spin-polarised, light settings): 13 s on 4 vCPUs (AMD EPYC).", "r²SCAN single point with exchange couplings (12 atoms, 256 k-points, spin-polarised): 15 min on 16 vCPUs (AMD EPYC).", "UppASD, classical Heisenberg Monte Carlo temperature scan with the model's ground state and spin waves (4 spins and 284 couplings per cell, supercells of some thousands of spins): 27 s on 16 vCPUs (AMD EPYC).", "Together these used 4.2 vCPU-hours."]}}